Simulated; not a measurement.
{"formula": "C20H14Cl2", "space_group": "P2_1/c", "property": "Bader charges", "method": {"name": "r²SCAN+rVV10, with Bader's analysis of the density", "program": "our DFT code", "known_error": "In our tests on over 100 crystals, our DFT code's and VASP's mean charges of an element differed by 0.01 e in the median, and by about 0.3 e at most, in perchlorates, where our DFT code's match a calculation with all the electrons."}, "notes": ["Sites are numbered by element in the order of the structure's list, and are given only where an element's atoms differ by 0.05 e or more.", "A Bader charge is not an oxidation state: in a salt it's usually smaller, and in an alloy it also counts how the atoms share the space.", "Our own script averages the atoms' charges, and gives any maximum of the density on a bond between two like atoms of a non-metal or metalloid to those atoms.", "The remaining notes are on the crystal's structure and ground state.", "In a crystal of molecules, the gap in r²SCAN+rVV10 was typically 35 to 45% narrower than by G₀W₀ in our tests."], "values": {"mean_charges_e": {"C": -0.01, "H": 0.05, "Cl": -0.27}, "charges_of_unlike_sites_e": {"C1": -0.03, "C2": -0.01, "C3": 0.0, "C4": 0.0, "C5": 0.01, "C6": -0.01, "C7": -0.04, "C8": 0.01, "C9": 0.02, "C10": -0.02, "H1": 0.06, "H2": 0.09, "H3": 0.02, "H4": 0.03, "H5": 0.07, "H6": 0.03, "H7": 0.03}, "mean_basin_volumes_Å3": {"C": 10.0, "H": 6.6, "Cl": 31.9}}, "structure": {"cell": {"a": 8.94, "b": 12.547, "c": 6.49, "beta": 98.47}, "sites": [["C", "4e", 0.0117, 0.1616, 0.4806], ["C", "4e", 0.0329, 0.1086, 0.6744], ["C", "4e", 0.0731, 0.5035, 0.5576], ["C", "4e", 0.094, 0.5612, 0.7519], ["C", "4e", 0.1282, 0.6686, 0.1391], ["C", "4e", 0.1793, 0.1019, 0.7968], ["C", "4e", 0.1955, 0.0475, 0.981], ["C", "4e", 0.2374, 0.5712, 0.8743], ["C", "4e", 0.2516, 0.623, 0.0628], ["C", "4e", 0.3126, 0.1542, 0.724], ["H", "4e", 0.1078, 0.197, 0.4228], ["H", "4e", 0.1432, 0.7074, 0.2896], ["H", "4e", 0.293, 0.2395, 0.6954], ["H", "4e", 0.3079, 0.0424, 0.0694], ["H", "4e", 0.3377, 0.5381, 0.8239], ["H", "4e", 0.3365, 0.1199, 0.5772], ["H", "4e", 0.4138, 0.1457, 0.839], ["Cl", "4e", 0.4284, 0.632, 0.2153]], "relaxed_in": "r²SCAN+rVV10", "starting_structure": "a measured one from the Crystallography Open Database"}, "ground_state": {"method": "r²SCAN+rVV10", "program": "our DFT code", "energy_above_hull_meV_per_atom": 128, "magnetic_order": "none"}, "run_times": {"this_property": ["Our DFT code, r²SCAN+rVV10 single point with Bader charges (72 atoms, 60 k-points): 25 s on 16 vCPUs (AMD EPYC)."]}}